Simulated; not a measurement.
{"formula": "KAs4O6Br", "space_group": "P6/mmm", "property": "effective masses", "method": {"name": "r²SCAN+rVV10 without spin–orbit coupling or phonons, as the bare bands' conductivity masses, averaged over each edge's carriers at 300 K", "program": "The DFT code and BoltzTraP2 26.3.1", "known_error": "In our tests against HSE06 with spin–orbit coupling, r²SCAN's mean masses were 8% off for the electrons of 12 semiconductors and 13% off for the holes of nine, which were mostly too light."}, "notes": ["A carrier's mass is the harmonic mean over directions.", "The distance to the next band is the least at one k-point, among the states within 0.1 eV of the edge.", "The remaining notes are on the crystal's structure and ground state.", "The gap in r²SCAN+rVV10 is typically 20 to 30% too narrow, by our tests."], "caution": "Some of these results are doubtful; see the notes after them.", "structure": {"cell": {"a": 5.252, "c": 8.805}, "sites": [["K", "1a", 0, 0, 0], ["As", "4h", "1/3", "2/3", 0.2908], ["O", "6i", 0.5, 0, 0.1799], ["Br", "1b", 0, 0, 0.5]], "relaxed_in": "r²SCAN+rVV10", "starting_structure": "a measured one from the Crystallography Open Database"}, "values": {"electron_mass_mₑ": 0.9, "electron_masses_by_direction_mₑ": {"in the ab plane": 0.76, "along c": 1.4}, "electron_density_of_states_mass_mₑ": 2.5, "effective_density_of_conduction_states_at_300_K_per_cm3": 9.7e+19, "conduction_bottom_at": "Γ", "distance_to_the_next_conduction_band_eV": 0.0, "hole_mass_mₑ": 1.1, "hole_masses_by_direction_mₑ": {"in the ab plane": 0.83, "along c": 3.6}, "hole_density_of_states_mass_mₑ": 2.7, "effective_density_of_valence_states_at_300_K_per_cm3": 1.1e+20, "valence_top_at": "L", "distance_to_the_next_valence_band_eV": 0.51}, "ground_state": {"method": "r²SCAN+rVV10", "program": "dft", "energy_above_hull_meV_per_atom": 0, "magnetic_order": "none"}, "notes_on_the_results": {"notes": ["Three bands meet at the conduction bottom.", "HSE06 puts the conduction bottom at K, so the electrons' masses may differ from these."]}, "run_times": {"this_property": ["r²SCAN+rVV10 single point with band energies, 2 runs (12 atoms, 75 k-points): 6 s (bands at 6 k-points) and 9 s (bands at 30 k-points) on 4 vCPUs (AMD EPYC).", "r²SCAN+rVV10 single point with band energies, 4 runs (12 atoms, 75 k-points): from 8 s (bands at 166 k-points) to 13 s (bands at 320 k-points) on 16 vCPUs (AMD EPYC), summing to 44 s.", "BoltzTraP2, band interpolation and Boltzmann transport (12 atoms, 5 bands, 403 irreducible k-points): 19 s on 4 vCPUs (AMD EPYC).", "Together these used 14 vCPU-minutes."]}}